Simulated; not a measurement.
{"formula": "Ba2CuGa", "space_group": "P2_1/m", "property": "electric field gradients and quadrupole couplings", "method": {"name": "r²SCAN", "program": "dft", "known_error": "In our tests on 74 crystals, 83 quadrupole couplings of various elements lay typically 10% from the measured ones, and within 25% four times in five, though small ones can be far off."}, "notes": ["The gradients are for atoms at rest. Vzz is the tensor's principal value of largest size. A coupling is the size of eQVzz/h, for the isotope's tabulated quadrupole moment Q (Stone, IAEA, INDC(NDS)-0833, 2021). A site's number counts its element's sites in the structure's order."], "caution": "Some of these results are doubtful; see the notes after them.", "values": {"sites": {"Ba1": {"Vzz_1e21_V_per_m2": -7.25, "asymmetry": 0.92, "isotope": "137Ba", "quadrupole_coupling_size_MHz": 41.4, "highest_NQR_line_MHz": 23.4}, "Ba2": {"Vzz_1e21_V_per_m2": 5.63, "asymmetry": 0.94, "isotope": "137Ba", "quadrupole_coupling_size_MHz": 32.1, "highest_NQR_line_MHz": 18.3}, "Cu": {"Vzz_1e21_V_per_m2": -6.46, "asymmetry": 0.13, "Vzz_axis": "along b", "isotope": "63Cu", "quadrupole_coupling_size_MHz": 34.4, "highest_NQR_line_MHz": 17.2}, "Ga": {"Vzz_1e21_V_per_m2": -5.33, "asymmetry": 0.41, "isotope": "69Ga", "quadrupole_coupling_size_MHz": 22.1, "highest_NQR_line_MHz": 11.3}}}, "structure": {"cell": {"a": 6.014, "b": 4.626, "c": 9.554, "beta": 98.2}, "sites": [["Ba", "2e", 0.2321, 0.25, 0.4369], ["Ba", "2e", 0.7254, 0.25, 0.9127], ["Cu", "2e", 0.1918, 0.25, 0.7717], ["Ga", "2e", 0.7047, 0.25, 0.2621]], "relaxed_in": "r²SCAN", "starting_structure": "a guess, made by putting other elements into a known structure and scaling its cell"}, "ground_state": {"method": "r²SCAN", "program": "dft", "energy_above_hull_meV_per_atom": 26, "magnetic_order": "none"}, "notes_on_the_results": {"notes": ["By Löwdin's projections, Cu's d orbitals hold 9.74 electrons, and dxy + dx²−y² − (dxz + dyz)/2 − dz² is +0.05, with z along the axis of Vzz. These counts move charge from anions to cations, so they compare only between sites with like neighbours, and to about 0.03 electron. A positive imbalance makes Vzz more positive, but uneven p orbitals, which aren't counted, often outweigh it.", "At Ba1, Ba2 and Ga, a coarser mesh of k-points may change the gradient by up to a quarter, or by 0.04 × 10²¹ V/m² where it is small.", "Where the asymmetry is near 1, Vzz's sign and axis say little.", "The remaining notes are on the crystal's structure and ground state.", "Another structure of this formula, one from Alexandria in space group Cm, lies 12 meV per atom below the crystal."]}, "run_times": {"this_property": ["r²SCAN single point with electric field gradients, 2 runs (8 atoms): 12 s (720 k-points) and 27 s (1,512 k-points) on 16 vCPUs (AMD EPYC).", "r²SCAN single point (8 atoms, 336 k-points): 17 s on 16 vCPUs (AMD EPYC).", "Together these used 15 vCPU-minutes."]}}